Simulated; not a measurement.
{"formula": "BaCo2Ga5", "space_group": "Immm", "property": "relaxed structure and formation energy", "method": {"name": "r²SCAN", "program": "dft", "known_error": "On magnetic metals in our tests, it missed measured formation enthalpies by 0.08 eV per atom and volumes by 2% on average. Its competing phases and elements may have used any of our builds. Put on one zero, their energies agreed within 0.13 meV per atom in nine of ten, but about one magnetic run in fifty ended in another state."}, "notes": ["A learned potential took the relaxation's first steps, and DFT finished it. No distortion of lower symmetry was looked for, except any that an order of spins or orbitals brings, so the crystal may be unstable against one.", "The hull is built from a list of measured and predicted phases of these elements, in the same method. Most of those were relaxed by a learned potential and then loosely by DFT, which in a few left the potential's cell as it was.", "In our tests the cohesive energies of 22 transition metals missed by 0.4 eV per atom on average, and a compound carries its elements' errors in proportion.", "The states at the Fermi level are averaged over about 0.1 eV.", "A label such as Ga1 counts that element's sites, in the structure's order.", "The formation energy is relative to bcc Ba, ferromagnetic fcc Co (lower in r²SCAN than its usual form) and α-Ga.", "Our list of phases has no other structure of this formula, so none was compared.", "r²SCAN puts the magnetic metals Cr, Fe and Co too low in energy beside many of their compounds, so one that has been made can seem unstable, most of all where that element is among its competing phases. In our tests, the formation energies of CoSb, Co₂P, Zr₂Co, HfCo₂, FeGe, FeSi and Cr₃Si lay about 0.1 to 0.2 eV per atom above measured ones, but those of Pt's alloys with Cr or Fe (CrPt₃, FePt, FePt₃ and Fe₃Pt) lay about as far below."], "caution": "Some of these results are doubtful; see the notes after them.", "structure": {"cell": {"a": 4.083, "b": 6.877, "c": 10.618}, "sites": [["Ba", "2a", 0, 0, 0], ["Co", "4j", 0.5, 0, 0.2877], ["Ga", "2d", 0.5, 0, 0.5], ["Ga", "8l", 0, 0.1906, 0.3193]], "relaxed_in": "r²SCAN", "before_relaxation": {"source": "a calculated one from the Alexandria database", "space_group": "Immm", "cell": {"a": 4.13, "b": 6.95, "c": 10.579}, "sites": [["Ba", "2a", 0, 0, 0], ["Co", "4j", 0.5, 0, 0.2842], ["Ga", "2d", 0.5, 0, 0.5], ["Ga", "8l", 0, 0.1916, 0.3247]]}}, "values": {"formation_energy_eV_per_atom": -0.291, "energy_above_hull_meV_per_atom": 74, "cohesive_energy_eV_per_atom": 3.5, "band_gap_eV": 0.0, "states_at_fermi_level_per_eV_per_atom": 0.48, "unenhanced_sommerfeld_coefficient_mJ_per_K2_per_mol_of_atoms": 1.13, "density_g_per_cm3": 6.73, "volume_Å3_per_atom": 18.64, "magnetic_order": "antiferromagnetic", "kind_of_order_is_decided_in_this_method": false, "net_moment_μB_per_formula_unit": 0.0, "dimensions_of_bonding": 3, "is_polar": false, "nearest_neighbours_Å": {"Co–Ga": 2.25, "Ba–Ga": 3.44}, "neighbours": {"Ba": "14 Ga (2 at 3.44, 8 at 3.52 and 4 at 3.63 Å), 4 Co at 3.67 Å and 2 Ba at 4.08 Å", "Co": "7 Ga (1 at 2.25, 2 at 2.41 and 4 at 2.45 Å) and 2 Ba at 3.67 Å", "Ga1": "2 Co at 2.25 Å (180° apart), 8 Ga at 3.09 Å and 2 Ba at 3.44 Å", "Ga2": "3 Co (1 at 2.41 and 2 at 2.45 Å), 5 Ga (1 at 2.62, 2 at 2.65 and 2 at 3.09 Å) and 3 Ba (2 at 3.52 and 1 at 3.63 Å)"}, "lowest_mixture_of_other_formulas": [{"formula": "BaGa4", "space_group": "I4/mmm", "share_of_atoms": 0.625, "formation_energy_eV_per_atom": -0.509, "structure_is_from": "the Materials Project"}, {"formula": "CoGa", "space_group": "Pm-3m", "share_of_atoms": 0.25, "formation_energy_eV_per_atom": -0.189, "structure_is_from": "the Materials Project"}, {"formula": "Co", "share_of_atoms": 0.125}], "energy_above_that_mixture_meV_per_atom": 74}, "notes_on_the_results": {"notes": ["The magnetic order is undecided, since the lowest states are too close to rank with confidence. Only some starts reach its moments, and DFT often gives such a metal moments that the real one lacks, so this one's may not be real."]}, "run_times": {"relaxation_and_ground_state": ["The learned potential PET-OMat, first guess at the structure, which DFT may not use (8 atoms): 8 s on 4 vCPUs (Intel Xeon).", "r²SCAN single point, 10 runs (8 atoms): from 9 s (320 k-points, light settings) to 27 s (288 k-points, spin-polarised, light settings) on 4 vCPUs (AMD EPYC), summing to 2.4 min.", "r²SCAN single point, 9 runs (16 atoms, spin-polarised): from 14 s (144 k-points, light settings) to 37 s (288 k-points) on 16 vCPUs, summing to 3.2 min.", "r²SCAN relaxation, 4 runs (8 atoms, 288 k-points, spin-polarised): from 11 s (2 steps) to 18 s (6 steps) on 16 vCPUs (AMD EPYC), summing to 54 s.", "r²SCAN single point with band energies (16 atoms, 288 k-points, bands at 150 k-points, spin-polarised): 60 s on 16 vCPUs (AMD EPYC).", "Together these used 92 vCPU-minutes."]}}